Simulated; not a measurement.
{"formula": "MnMo2F12", "space_group": "P-1", "property": "relaxed structure and formation energy", "method": {"name": "r²SCAN+U+rVV10 (U = 1.7 eV on Mn and 2.7 eV on Mo)", "program": "dft", "known_error": "On oxides and halides with a U in our tests, it missed measured formation enthalpies by 0.03 eV per atom and volumes by 2% on average; but in 131 F-rich crystals, r²SCAN+rVV10, mostly without a U, made every volume smaller than the measured one, by 6% on average. Its competing phases and elements may have used any of our builds. Put on one zero, their energies agreed within 0.13 meV per atom in nine of ten, but about one magnetic run in fifty ended in another state."}, "notes": ["The hull is built from a list of measured and predicted phases of these elements, in the same method. Most of those were relaxed by a learned potential and then loosely by DFT, which in a few left the potential's cell as it was.", "The energies of the metals with a U, and of O₂, F₂ and Cl₂, each have a shift that is fitted to measured formation enthalpies.", "In our tests on fluorides of Cr and Co, the method favoured the metal's higher valence by about 0.2 eV per metal atom, which bears on the energy above the hull.", "A label such as F1 counts that element's sites, in the structure's order.", "The formation energy is relative to Mn's fitted energy, Mo's fitted energy and F₂'s fitted energy.", "Our list of phases has no other structure of this formula, so none was compared.", "Its gap is called direct or indirect in the zone of the magnetic cell, which is twice as large as the crystal's primitive cell and folds its bands.", "r²SCAN+U+rVV10 can choose the wrong magnetic order, or give one to a crystal that really has none."], "caution": "Some of these results are doubtful; see the notes after them.", "values": {"formation_energy_eV_per_atom": -2.696, "energy_above_hull_meV_per_atom": 4, "band_gap_eV": 1.74, "gap_is_direct": true, "least_direct_gap_eV": 1.74, "density_g_per_cm3": 3.92, "volume_Å3_per_atom": 13.4, "magnetic_order": "antiferromagnetic", "kind_of_order_is_decided_in_this_method": false, "net_moment_μB_per_formula_unit": 0.0, "dimensions_of_bonding": 2, "is_polar": false, "nearest_neighbours_Å": {"Mo–F": 1.81, "Mn–F": 2.08}, "neighbours": {"Mn": "6 F (2 at 2.08 and 4 at 2.11 Å) [MnF₆ octahedron]", "Mo": "6 F at 1.81 to 1.97 Å [MoF₆ octahedron, angles 81 to 107°]", "F1, F2 and F6": "1 Mo at 1.95 to 1.97 Å and 1 Mn at 2.08 to 2.11 Å (Mo–F–Mn 136 to 144°)", "F3, F4 and F5": "1 Mo at 1.81 to 1.86 Å"}, "shortest_distances_of_other_pairs_Å": {"Mn–Mo": 3.77}, "lowest_mixture_of_other_formulas": [{"formula": "MnMoF6", "space_group": "R-3", "share_of_atoms": 0.533, "formation_energy_eV_per_atom": -2.823, "structure_is_by_analogy": true}, {"formula": "MoF6", "space_group": "Pnma", "share_of_atoms": 0.467, "formation_energy_eV_per_atom": -2.56, "structure_is_from": "the Materials Project"}], "energy_above_that_mixture_meV_per_atom": 4}, "structure": {"cell": {"a": 5.006, "b": 5.494, "c": 8.649, "alpha": 73.32, "beta": 88.65, "gamma": 62.78}, "sites": [["Mn", "1a", 0, 0, 0], ["Mo", "2i", 0.2644, 0.5194, 0.7266], ["F", "2i", -0.004, 0.2519, 0.1397], ["F", "2i", 0.0818, 0.2653, 0.7956], ["F", "2i", 0.0311, 0.2779, 0.4456], ["F", "2i", 0.4559, 0.7269, 0.3755], ["F", "2i", 0.4767, 0.7188, 0.7161], ["F", "2i", 0.4706, 0.736, 0.0685]], "relaxed_in": "r²SCAN+U+rVV10 (U = 1.7 eV on Mn and 2.7 eV on Mo)", "before_relaxation": {"source": "a calculated one from the Open Quantum Materials Database", "space_group": "P-1", "cell": {"a": 4.719, "b": 5.217, "c": 8.16, "alpha": 74.2, "beta": 89.37, "gamma": 63.51}, "sites": [["Mn", "1a", 0, 0, 0], ["Mo", "2i", 0.2582, 0.5246, 0.719], ["F", "2i", 0.0339, 0.2534, 0.1347], ["F", "2i", 0.0498, 0.2632, 0.7806], ["F", "2i", 0.0543, 0.2426, 0.4662], ["F", "2i", 0.4472, 0.7465, 0.3829], ["F", "2i", 0.4643, 0.7563, 0.7104], ["F", "2i", 0.4741, 0.739, 0.0566]]}}, "notes_on_the_results": {"notes": ["DFT reaches this structure both by itself and after a learned potential has taken the relaxation's first steps. No distortion of lower symmetry was looked for, except any that an order of spins or orbitals brings, so the crystal may be unstable against one.", "Through its 6 F, Mn shares corners with 6 Mo. Through its 6 F, Mo shares corners with 3 Mn.", "The strongest bonds, judged by their lengths, form layers, and the shortest contact between those is F–F at 2.65 Å.", "The magnetic order is undecided, since the lowest states are too close to rank with confidence.", "Occupations of the d shells' natural orbitals, out of 1 for each spin, with U = 1.7 eV on Mn and 2.7 eV on Mo: Mn, majority 1.00 × 3, 0.99, 0.98 and minority 0.07, 0.06, 0.02 × 3; Mo, majority 0.97, 0.34, 0.33, 0.29, 0.28 and minority 0.32 × 2, 0.26, 0.25, 0.20.", "The electrons with a U may settle in several states, and this is the lowest that a search found in this cell.", "The gap in r²SCAN+U+rVV10 may be too narrow, but a U on Mo or W can also open a gap in a crystal that is really a metal."]}, "run_times": {"relaxation_and_ground_state": ["The learned potential PET-OMat, first guess at the structure, which DFT may not use (15 atoms): 9 s on 4 vCPUs (Intel Xeon).", "r²SCAN+U+rVV10 single point, 27 runs (spin-polarised): from 9 s (15 atoms, 75 k-points) to 16 s (30 atoms, 36 k-points, light settings) on 16 vCPUs (AMD EPYC), summing to 5.4 min.", "r²SCAN+U+rVV10 search for the lowest filling of the orbitals, 2 runs (15 atoms, spin-polarised, light settings): 1.8 min (18 k-points) and 2.8 min (12 k-points) on 4 vCPUs.", "r²SCAN+U+rVV10 search for the lowest filling of the orbitals (30 atoms, 8 k-points, spin-polarised, light settings): 19 s on 16 vCPUs (AMD EPYC).", "r²SCAN+U+rVV10 relaxation, 10 runs (spin-polarised): from 12 s (15 atoms, 60 k-points, 2 steps) to 1.9 min (30 atoms, 128 k-points, 6 steps) on 16 vCPUs (AMD EPYC), summing to 6.7 min.", "r²SCAN+U+rVV10 single point with band energies, 2 runs (30 atoms, 128 k-points, spin-polarised): 55 s (bands at 31 k-points) and 60 s (bands at 113 k-points) on 16 vCPUs (AMD EPYC).", "Together these used 4.1 vCPU-hours."]}}